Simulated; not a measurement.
{"formula": "NbRhPt3", "space_group": "Cmcm", "property": "electric field gradients and quadrupole couplings", "method": {"name": "r²SCAN", "program": "dft", "known_error": "These runs use's own PAW data, which differ from the ground state's."}, "notes": ["The gradients are for atoms at rest. Vzz is the tensor's principal value of largest size. A coupling is the size of eQVzz/h, for the isotope's tabulated quadrupole moment Q (Stone, IAEA, INDC(NDS)-0833, 2021). A site's number counts its element's sites in the structure's order.", "Spin–orbit coupling is left out, which can move the gradients at and beside Pt. In our tests it moved some heavy elements' by next to nothing, and Bi's in Bi₂Se₃ by over half."], "caution": "Some of these results are doubtful; see the notes after them.", "values": {"sites": {"Nb": {"Vzz_1e21_V_per_m2": -2.1, "asymmetry": 0.42, "isotope": "93Nb", "quadrupole_coupling_size_MHz": 16.2, "highest_NQR_line_MHz": 2.67}, "Rh": {"Vzz_1e21_V_per_m2": -7.29, "asymmetry": 0.16}, "Pt1": {"Vzz_1e21_V_per_m2": -4.21, "asymmetry": 0.41, "Vzz_axis": "along c"}, "Pt2": {"Vzz_1e21_V_per_m2": -1.56, "asymmetry": 0.36, "Vzz_axis": "along b"}, "Pt3": {"Vzz_1e21_V_per_m2": -6.12, "asymmetry": 0.22, "Vzz_axis": "along a"}}}, "structure": {"cell": {"a": 3.921, "b": 20.024, "c": 3.89}, "sites": [["Nb", "4c", 0, 0.1512, 0.25], ["Rh", "4c", 0, 0.3533, 0.25], ["Pt", "4c", 0, 0.551, 0.25], ["Pt", "4c", 0, 0.7498, 0.25], ["Pt", "4c", 0, 0.9452, 0.25]], "relaxed_in": "r²SCAN", "starting_structure": "a calculated one from the Open Quantum Materials Database"}, "ground_state": {"method": "r²SCAN", "program": "dft", "energy_above_hull_meV_per_atom": 5, "magnetic_order": "none"}, "notes_on_the_results": {"notes": ["By Löwdin's projections in the DFT code, Pt1's d orbitals hold 8.93 electrons, and dxy + dx²−y² − (dxz + dyz)/2 − dz² is +0.01, with z along the axis of Vzz; Pt2's d orbitals hold 8.86 electrons, and dxy + dx²−y² − (dxz + dyz)/2 − dz² is −0.01, with z along the axis of Vzz; Pt3's d orbitals hold 8.94 electrons, and dxy + dx²−y² − (dxz + dyz)/2 − dz² is +0.02, with z along the axis of Vzz. These counts move charge from anions to cations, so they compare only between sites with like neighbours, and to about 0.03 electron. A positive imbalance makes Vzz more positive, but uneven p orbitals, which aren't counted, often outweigh it.", "The gradient at Pt1, Pt2 and Pt3 is what is left of large parts that cancel.", "At Nb and Rh, a coarser mesh of k-points may change the gradient by up to a quarter, or by 0.04 × 10²¹ V/m² where it is small.", "We haven't compared a gradient at Pt1, Pt2 and Pt3 with measurement, so the known error doesn't cover it."]}, "run_times": {"this_property": ["r²SCAN single point with electric field gradients (10 atoms, 2,520 k-points): 5.4 min on 4 vCPUs (Intel Xeon).", "r²SCAN single point with electric field gradients on a coarser k-mesh as a check (10 atoms, 1,280 k-points): 1.9 min on 4 vCPUs (Intel Xeon).", "r²SCAN single point (10 atoms, 640 k-points): 46 s on 4 vCPUs (AMD EPYC).", "Together these used 32 vCPU-minutes."]}}